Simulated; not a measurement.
{"formula": "KPbMnBr5", "space_group": "C2/c", "property": "Bader charges", "method": {"name": "r²SCAN+U+rVV10 (U = 1.7 eV on Mn), with Bader's analysis of the density", "program": "our DFT code", "known_error": "In our tests on over 100 crystals, our DFT code's and VASP's mean charges of an element differed by 0.01 e in the median, and by about 0.3 e at most, in perchlorates, where our DFT code's match a calculation with all the electrons."}, "notes": ["A Bader charge is not an oxidation state: in a salt it's usually smaller, and in an alloy it also counts how the atoms share the space.", "Our own script averages the atoms' charges, and gives any maximum of the density on a bond between two like atoms of a non-metal or metalloid to those atoms.", "The values leave out spin–orbit coupling.", "The remaining notes are on the crystal's structure and ground state.", "In our tests on five chlorides and bromides, the gap in r²SCAN with a U was up to 1.5 eV too narrow.", "With spin–orbit coupling a gap in r²SCAN+U+rVV10 is usually too narrow, so it needn't be nearer the real one than the gap without.", "r²SCAN+U+rVV10 can choose the wrong magnetic order, or give one to a crystal that really has none."], "structure": {"cell": {"a": 9.426, "b": 12.776, "c": 10.286, "beta": 112.99}, "sites": [["K", "4e", 0, 0.3592, 0.25], ["Pb", "4a", 0, 0, 0], ["Mn", "4e", 0, 0.6831, 0.25], ["Br", "4e", 0, 0.1083, 0.25], ["Br", "8f", 0.1382, 0.2083, 0.6337], ["Br", "8f", 0.1693, 0.4333, 0.9499]], "relaxed_in": "r²SCAN+U+rVV10 (U = 1.7 eV on Mn)", "starting_structure": "a calculated one from the Alexandria database"}, "values": {"mean_charges_e": {"K": 0.87, "Pb": 1.22, "Mn": 1.32, "Br": -0.68}, "mean_basin_volumes_Å3": {"K": 23.7, "Pb": 25.5, "Mn": 15.3, "Br": 43.2}}, "ground_state": {"method": "r²SCAN+U+rVV10", "program": "our DFT code", "energy_above_hull_meV_per_atom": 74, "magnetic_order": "antiferromagnetic"}, "run_times": {"this_property": ["Our DFT code, r²SCAN+U+rVV10 single point with Bader charges (16 atoms, 84 k-points, spin-polarised): 75 s on 16 vCPUs (AMD EPYC)."]}}